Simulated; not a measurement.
{"title": "Diffusion of Bi through NbSi₂, by Si vacancies", "series": ["Bi in silicides, on a non-metal's site", "Guests in NbSi₂, on the Si site"], "method": "Plane-wave PAW DFT in our DFT code, in a neutral periodic cell of the ideal crystal, of fixed size, at 0 K, with no zero-point energy or spin–orbit coupling. The learned potential PET-OMat-S 1.0 proposed starting structures, and gives none of the values. r²SCAN relaxed them with quicker settings: a 2×2×2 k-mesh, a smearing of 0.2 eV, coarser grids, larger cores for a host's late metals, and plane waves that fade out around 390 eV. r²SCAN's energies are single points at those structures, on a 5×5×5 mesh (interpolated from a coarser one) with that cutoff at 390 eV and a search for lower electronic and magnetic states, and are extrapolated from a smearing of 0.1 eV to none. PBEsol, RPBE and optB86b-vdW gave single points on the coarse mesh, with spin only where r²SCAN has moments and with those structures stretched to each one's own lattice, and take r²SCAN's correction for the mesh.", "search": "The potential found 24 forms and tried 72 paths between them. r²SCAN then made 16 relaxations, screened the saddles that could matter by single points, and made 7 climbing-image elastic bands, from bent starts. No saddle's vibrations were calculated. The search allows one vacancy, within 5.5 Å of the guest, and at most one host atom on a wrong site, so it leaves out clusters of vacancies. This is diffusion through the perfect lattice, while in a real film grain boundaries are often much faster.", "definitions": "The migration barrier is the highest saddle of the lowest path found on which the guest can travel without end, over the defect's lowest form. The pair has to travel as a whole, so the vacancy must also get round the guest, or leave it and come back. A binding energy is positive where the two attract. The activation energies are the highest saddle over the lone guest on its site, with and without the cost of making the vacancy, and hold at low temperature while few guests are paired. But where a vacancy costs less than the binding energy, most guests on these sites are paired in equilibrium, so the one with equilibrium vacancies counts from the pair, and equals the migration barrier. Clusters aren't allowed for. A guest that prefers another sort of site has to pay that difference too. A removed host atom goes to a reservoir at either of two limits. Each is where the host meets that pure element (body-centred cubic Nb; diamond-cubic Si) or, if that comes first, where the other element's vacancies cost nothing. Each method has its own limits, which are named as in r²SCAN. These are outer bounds, which ignore antisites, the host's other compounds and any that the guest would form. A relaxation volume is by how much the defect would swell the crystal at a fixed shape (which the bulk modulus also assumes), and directions are on the conventional cell's three axes.", "known_errors": "Against measurements, the main method's activation energies with equilibrium vacancies, taken at a pure element's chemical potential or midway between the two and not at these records' narrower limits, were 51% off on average (2.25 eV, and at worst 101% too high, for Mo in MoSi₂) for 10 cases in TiC, ZrC, NbC, NiAl, MoSi₂, TiSi₂, CoSi₂ and TiN, and 9 were too high. That misses our mark for the values. The other functionals erred alike. The cell's size and the search's limits explain a part. The rest, which wasn't tested, is probably that real samples are off stoichiometry, and diffuse by clusters of defects or along boundaries. So diffusion in a real film may be many decades faster. The barrier wasn't checked apart from the other terms. In tests, a final mesh 1.6 times as dense moved 9 barriers by 0.01 eV on average (0.4% of their size, and 0.03 eV at most), and 21 vacancies' formation energies by 0.03 eV on average (1.4% of their size, and 0.13 eV at most). Cells of twice the size moved 14 barriers by 0.09 eV on average (3.0% of their size, and 0.39 eV at most), and 12 vacancies' formation energies by 0.07 eV on average (2.3% of their size, and 0.29 eV at most). VASP in our DFT code's place moved 7 barriers by 0.01 eV on average (0.3% of their size, and 0.02 eV at most), and 4 vacancies' formation energies by 0.01 eV on average (0.3% of their size, and 0.02 eV at most). The search can miss a lower path or form. Of 53 routes that a test searched again, twice as hard and with other potentials, 4 ended with a saddle or a resting form over 0.1 eV lower, and 2 with one that much higher, by up to 23% of the barrier. Binding energies are less sure in proportion. The denser mesh moved 7 of them by 0.03 eV on average (9% of their size, and 0.06 eV at most), and the larger cells moved 10 by 0.04 eV (10%, and 0.14 eV at most).", "host": {"name": "NbSi₂", "structure": "CrSi₂ type", "space_group": "P6_222 (180)", "r²SCAN lattice constants, Å": [4.795, 4.795, 6.582], "r²SCAN bulk modulus, GPa": 185, "supercell": "162 sites, at least 13.16 Å from their images", "formation energy, eV per atom": {"r²SCAN": -0.54, "PBEsol": -0.66, "RPBE": -0.53, "optB86b-vdW": -0.53}, "r²SCAN mean Bader charges, e": {"Nb": 0.9, "Si": -0.45}, "r²SCAN chemical potentials, in eV from the pure elements'": {"Nb-rich": {"Nb": 0.0, "Si": -0.8}, "Si-rich": {"Nb": -1.61, "Si": 0.0}}}, "values": {"migration barrier, eV": {"r²SCAN": 1.3, "PBEsol": 1.35, "RPBE": 1.27, "optB86b-vdW": 1.27}, "vacancy's formation energy, eV": {"against pure Si": {"r²SCAN": 2.43, "PBEsol": 2.77, "RPBE": 2.29, "optB86b-vdW": 2.43}, "Nb-rich": {"r²SCAN": 1.63, "PBEsol": 1.78, "RPBE": 1.5, "optB86b-vdW": 1.63}, "Si-rich": {"r²SCAN": 2.43, "PBEsol": 2.77, "RPBE": 2.29, "optB86b-vdW": 2.43}}, "activation energy with equilibrium vacancies, eV": {"Nb-rich": {"r²SCAN": 2.01, "PBEsol": 2.23, "RPBE": 1.88, "optB86b-vdW": 2.03}, "Si-rich": {"r²SCAN": 2.81, "PBEsol": 3.22, "RPBE": 2.67, "optB86b-vdW": 2.83}}, "binding energy of the lowest pair, eV": {"r²SCAN": 0.93, "PBEsol": 0.9, "RPBE": 0.89, "optB86b-vdW": 0.88}, "activation energy at a fixed concentration of vacancies, eV": {"r²SCAN": 0.38, "PBEsol": 0.45, "RPBE": 0.38, "optB86b-vdW": 0.4}, "r²SCAN binding energy of a pair 4.79 Å apart, partly with the quicker settings, eV": 0.1, "the path's highest hop that moves the guest": {"in which": "the guest moves 1.96 Å", "its top over the lowest pair, eV": {"r²SCAN": 0.59, "PBEsol": 0.54, "RPBE": 0.46, "optB86b-vdW": 0.5}}, "directions": "That barrier is for travel along [0 0 1] or any equivalent. A vacancy that goes further than 5.5 Å from the guest wasn't tried, and might open more directions at that barrier.", "migration barrier in all three dimensions (an upper bound), eV": {"r²SCAN": 1.47, "PBEsol": 1.47, "RPBE": 1.41, "optB86b-vdW": 1.36}, "agreement": "r²SCAN, PBEsol, RPBE and optB86b-vdW put the migration barrier from 1.27 to 1.35 eV, a spread of 6% of r²SCAN's value."}, "rates": {"about": "Each is log₁₀ of a rate in s⁻¹, as ν exp(−E/kT) with that functional's energy. ν is 5.2 THz, the frequency in a sine-shaped well of the limiting hop's r²SCAN height, length and mass. That leaves out the entropy and the number of equivalent hops, which can add two or more decades, and an error of 0.1 eV is 0.75 decades at 400 °C.", "one pair's passages over the highest saddle": {"100 °C": {"r²SCAN": -4.9, "PBEsol": -5.5, "RPBE": -4.5, "optB86b-vdW": -4.5}, "400 °C": {"r²SCAN": 2.9, "PBEsol": 2.6, "RPBE": 3.2, "optB86b-vdW": 3.2}, "800 °C": {"r²SCAN": 6.6, "PBEsol": 6.4, "RPBE": 6.7, "optB86b-vdW": 6.7}}}, "the lowest form, in r²SCAN": {"form": "The guest is on a site of Si, 0.3 Å from its centre. Empty site: Si (2.3 Å from the guest).", "guest's nearest atoms' distances, Å": {"Nb": [2.67, 2.74, 2.85, 2.93, 2.96], "Si": [2.76, 2.83, 2.9, 3.05, 3.06, 3.12, 3.29]}, "guest's Bader charge, e": -0.24, "guest's Bader volume, Å³": 21.6, "guest's moment, μB": 0.0, "relaxation volume, Å³": 10.6, "atoms around the guest (x y z from it, Å)": "Nb 1.49 -0.86 2.04; Nb -2.36 1.34 -0.35; Si -2.31 -1.49 -0.24; Si 0.22 2.81 -0.29; Nb 0.16 1.33 -2.51; Si 0.10 -1.47 -2.49; Nb 0.16 -2.91 -0.26; Nb 2.63 1.34 -0.25; Si 2.68 -1.45 -0.24; Si -1.03 -2.12 1.96; Si 1.32 2.04 1.96; Si -2.18 -0.12 -2.47"}, "the highest saddle, in r²SCAN": {"on a hop in which": "an atom of Si moves 2.51 Å", "that atom's nearest atoms' distances, Å": {"Si": [2.42, 2.45], "Nb": [2.5, 2.52, 2.92, 3.1], "Bi": [2.97]}, "guest's nearest atoms' distances, Å": {"Si": [2.71, 2.73, 2.97, 2.98, 2.99, 3.14, 3.4, 3.46], "Nb": [2.74, 2.78, 2.79, 2.81, 3.0]}, "guest's Bader charge, e": -0.29, "guest's Bader volume, Å³": 20.9, "guest's moment, μB": 0.0, "relaxation volume, Å³": 13.3, "atoms around the guest (x y z from it, Å)": "Si 0.10 -1.47 -2.27; Si -1.14 0.76 2.37; Nb 0.22 1.57 -2.24; Nb 1.42 -0.63 2.31; Nb -2.30 1.57 0.14; Nb 0.21 -2.80 0.06; Si -2.74 -0.68 -0.93; Si 0.25 2.97 0.03; Si 2.70 -1.29 0.08; Nb 2.60 1.49 0.06; Si -1.06 -1.95 2.22; Si 2.63 0.06 -2.14; Si 1.38 2.24 2.25"}, "path": {"about": "Energies here are r²SCAN's with the quicker settings, over form A, which is the lowest with the final ones. These hops can be repeated without end, and each round advances the guest by 2.19 Å along [0 0 1] on average.", "forms": {"A": {"energy, eV": 0.0, "form": "The guest is on a site of Si, 0.3 Å from its centre. Empty site: Si (2.3 Å from the guest)."}, "B": {"energy, eV": 0.76, "form": "The guest is on a site of Si, 0.08 Å from its centre. Empty site: Si (3.1 Å from the guest)."}, "C": {"energy, eV": 0.31, "form": "The guest is on a site of Si, 0.17 Å from its centre. Empty site: Si (2.5 Å from the guest)."}}, "hops": [{"from": "A", "to": "B", "in which": "an atom of Si moves 2.76 Å", "top, eV": 1.19}, {"from": "B", "to": "C", "in which": "an atom of Si moves 2.51 Å", "top, eV": 1.29}, {"from": "C", "to": "B", "in which": "an atom of Si moves 2.51 Å", "top, eV": 1.29}, {"from": "B", "to": "A", "in which": "an atom of Si moves 2.76 Å", "top, eV": 1.19}, {"from": "A", "to": "A", "in which": "the guest moves 1.96 Å", "top, eV": 0.59}]}, "run_times": ["r²SCAN relaxation of the perfect supercell, in our DFT code (162 atoms): 75 s on 16 vCPUs (AMD EPYC).", "r²SCAN single points at the full cutoff, on the fine mesh with a search for lower electronic states, and on the coarse mesh, in our DFT code, 9 runs (161 to 162 atoms): 33 to 44 s each on one H100.", "single points in PBEsol, RPBE, optB86b-vdW, in our DFT code, 4 runs (161 to 162 atoms): 13 to 39 s each on one H100.", "relaxations of a reference crystal or molecule in each functional, in our DFT code, 8 runs (1 to 9 atoms): 5 to 50 s each on 8 vCPUs (AMD EPYC, Intel Xeon 6975P-C).", "a search for forms and paths with the learned potential PET-OMat-S 1.0, which only proposes structures (161 atoms): 501 s on 8 vCPUs (Intel Xeon).", "a stretch of the search for the lowest path, which is many r²SCAN relaxations and elastic bands, in our DFT code (161 atoms): 160 s on one H100.", "a search for single sites' forms with the learned potential PET-OMat-S 1.0, which only proposes structures, 2 runs (161 to 162 atoms): 49 to 357 s each on 4 vCPUs (AMD EPYC, Intel Xeon).", "r²SCAN relaxations of one site, in our DFT code, 2 runs (161 to 162 atoms): 139 to 742 s each on 8 vCPUs (AMD EPYC, AMD EPYC 9755)."]}